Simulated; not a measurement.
{"material": "amorphous Fe₅₉B₂₄Ni₁₇", "nominal_atomic_percent": {"B": 24.0, "Fe": 59.0, "Ni": 17.0}, "how_its_cells_were_made": "The learned potential PET-OMat-S 1.0 cooled 4 melts of about 100 atoms (starting temperature 2600 to 2800 K) at 70 to 78 K/ps, with its pressure corrected to DFT's, to 45% of their starting temperature, and then to 300 K in a few ps. VASP, in r²SCAN at one k-point, with collinear spin from a ferromagnetic start, then relaxed each glass's atoms and volume at 0 K. So fast a quench leaves more disorder than a real glass has, and the composition may really crystallise or unmix.", "cell": "Number 2 of 4. One cell's values scatter about the glass's.", "atoms_in_the_cell": {"B": 24, "Fe": 59, "Ni": 17}, "structure": {"method": "A learned potential's quench, relaxed in r²SCAN by VASP.", "cubic_cell_side_angstrom": 10.025, "positions_angstrom": {"B": [[9.24, 8.9, 2.3], [2.37, 2.57, 6.68], [9.78, 9.23, 7.75], [0.27, 4.42, 5.18], [7.15, 0.35, 4.11], [4.09, 6.4, 9.03], [1.36, 3.56, 0.24], [0.84, 6.29, 7.51], [5.0, 5.77, 6.26], [4.32, 3.32, 4.52], [5.12, 3.18, 1.58], [2.56, 8.7, 0.36], [9.78, 0.08, 6.09], [8.43, 2.28, 1.75], [6.23, 8.35, 1.73], [8.64, 3.9, 5.17], [6.67, 9.36, 0.31], [9.8, 3.2, 7.91], [5.61, 3.15, 7.39], [9.81, 6.37, 0.34], [7.26, 7.72, 5.71], [1.53, 1.68, 0.42], [0.93, 9.36, 2.97], [5.84, 9.84, 6.82]], "Fe": [[1.47, 2.89, 2.18], [5.43, 5.11, 8.13], [0.8, 5.16, 3.38], [2.47, 0.24, 1.74], [1.51, 5.49, 1.2], [5.89, 7.31, 9.66], [6.64, 2.18, 3.01], [3.03, 4.54, 9.06], [6.73, 1.51, 7.45], [5.61, 8.92, 4.99], [1.59, 8.18, 7.26], [2.1, 3.54, 4.56], [9.56, 2.37, 9.89], [1.17, 9.88, 9.33], [7.93, 4.24, 3.2], [7.82, 5.63, 9.67], [7.69, 3.6, 8.2], [0.01, 0.81, 1.71], [3.53, 7.66, 5.38], [0.31, 4.82, 9.03], [7.37, 1.35, 9.82], [1.6, 4.41, 6.93], [7.44, 8.8, 8.21], [9.31, 7.77, 6.19], [0.77, 8.09, 1.2], [7.5, 8.23, 3.54], [1.63, 0.56, 6.99], [0.26, 2.45, 6.03], [4.01, 3.91, 6.41], [8.48, 6.04, 4.75], [3.37, 4.61, 2.38], [3.68, 5.46, 4.56], [7.3, 6.26, 7.19], [8.01, 1.98, 5.36], [9.45, 4.25, 1.25], [1.4, 9.1, 5.11], [3.54, 6.85, 0.99], [9.27, 5.05, 6.89], [3.6, 8.38, 8.68], [1.82, 6.87, 9.3], [2.3, 7.39, 3.12], [9.59, 2.62, 3.58], [5.43, 10.0, 2.94], [1.31, 6.34, 5.42], [5.06, 5.04, 0.52], [3.33, 2.83, 0.65], [9.08, 6.33, 2.27], [7.05, 3.65, 0.97], [3.33, 0.72, 9.53], [6.56, 6.25, 2.19], [5.41, 7.71, 7.13], [3.82, 2.03, 2.99], [9.13, 1.18, 7.78], [8.02, 7.8, 0.83], [6.53, 4.04, 5.67], [8.98, 9.63, 9.84], [5.42, 9.96, 8.79], [5.6, 1.43, 5.27], [7.65, 0.18, 2.01]], "Ni": [[1.45, 1.13, 3.87], [3.22, 6.21, 7.22], [6.01, 6.45, 4.73], [3.28, 1.6, 5.3], [5.39, 2.89, 9.32], [4.05, 1.83, 7.6], [9.45, 7.3, 8.6], [0.01, 7.71, 3.8], [3.82, 9.64, 6.59], [4.73, 7.63, 3.03], [7.73, 9.7, 5.96], [5.53, 4.3, 3.24], [4.52, 9.03, 0.91], [3.39, 9.62, 3.94], [1.6, 2.46, 8.54], [9.24, 0.07, 4.09], [5.3, 1.25, 1.01]]}}, "density": {"method": "The volume that VASP's r²SCAN gave after the learned potential's quench.", "known_error": "Against 31 measured amorphous metals it was 3% high on average, and its root-mean-square error in a change was 9%.", "g_per_cm3": 7.5}}